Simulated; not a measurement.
{"formula": "K2Fe(SeO4)2·2H2O", "space_group": "P-1", "property": "electric field gradients and quadrupole couplings", "method": {"name": "r²SCAN+U (U = 2.5 eV on Fe)", "program": "dft", "known_error": "In our tests on 74 crystals, none a known magnet or with a U, 83 quadrupole couplings lay typically 10% from the measured ones, but small ones can be far off, and in four salts with nearly degenerate d orbitals Fe's Mössbauer splittings were mostly 1.6 to 3 times too large."}, "notes": ["The gradients are for atoms at rest. Vzz is the tensor's principal value of largest size. A coupling is the size of eQVzz/h, for the isotope's tabulated quadrupole moment Q (Stone, IAEA, INDC(NDS)-0833, 2021). A site's number counts its element's sites in the structure's order.", "The gradients are those of the magnetic state, whose order, uneven filling of the orbitals or slight distortion can give a site a gradient or an asymmetry that the structure's symmetry forbids. Where it makes a site's atoms differ, the largest is given. An NQR line leaves out the hyperfine field of that order, which would split it.", "Our tests had no ²H. Where water or a CH₃, NH₃ or NH₄ group turns, a measured coupling is an average, and can be far smaller.", "The remaining notes are on the crystal's structure and ground state.", "In our tests on oxides, the gap in r²SCAN with a U missed measured ones by 0.5 eV on average, and was about as often too wide as too narrow.", "r²SCAN+U can choose the wrong magnetic order, or give one to a crystal that really has none."], "caution": "Some of these results are doubtful; see the notes after them.", "values": {"sites": {"K": {"Vzz_1e21_V_per_m2": 1.28, "asymmetry": 0.46, "Vzz_axis": "at 71° to its shortest bond (to O)", "isotope": "39K", "quadrupole_coupling_size_MHz": 1.86, "highest_NQR_line_MHz": 0.964}, "Fe": {"Vzz_1e21_V_per_m2": 18.8, "asymmetry": 0.15}, "H1": {"Vzz_1e21_V_per_m2": 3.44, "asymmetry": 0.11, "isotope": "2H", "quadrupole_coupling_size_MHz": 0.238, "highest_NQR_line_MHz": 0.185}, "H2": {"Vzz_1e21_V_per_m2": 3.66, "asymmetry": 0.09, "isotope": "2H", "quadrupole_coupling_size_MHz": 0.253, "highest_NQR_line_MHz": 0.195}, "Se": {"Vzz_1e21_V_per_m2": -2.75, "asymmetry": 0.9}, "O1": {"Vzz_1e21_V_per_m2": -12.7, "asymmetry": 0.8, "isotope": "17O", "quadrupole_coupling_size_MHz": 7.85, "highest_NQR_line_MHz": 2.15}, "O2": {"Vzz_1e21_V_per_m2": 16.9, "asymmetry": 0.15, "isotope": "17O", "quadrupole_coupling_size_MHz": 10.5, "highest_NQR_line_MHz": 3.13}, "O3": {"Vzz_1e21_V_per_m2": 17.7, "asymmetry": 0.01, "isotope": "17O", "quadrupole_coupling_size_MHz": 11.0, "highest_NQR_line_MHz": 3.29}, "O4": {"Vzz_1e21_V_per_m2": 17.3, "asymmetry": 0.11, "isotope": "17O", "quadrupole_coupling_size_MHz": 10.7, "highest_NQR_line_MHz": 3.21}, "O5": {"Vzz_1e21_V_per_m2": 17.5, "asymmetry": 0.08, "isotope": "17O", "quadrupole_coupling_size_MHz": 10.8, "highest_NQR_line_MHz": 3.24}}}, "structure": {"cell": {"a": 5.605, "b": 6.526, "c": 7.471, "alpha": 110.66, "beta": 96.85, "gamma": 105.08}, "sites": [["K", "2i", 0.281, 0.681, 0.2611], ["Fe", "1a", 0, 0, 0], ["H", "2i", 0.132, 0.9868, 0.6824], ["H", "2i", 0.15, 0.156, 0.394], ["Se", "2i", 0.3635, 0.6939, 0.7725], ["O", "2i", 0.0352, 0.009, 0.2936], ["O", "2i", 0.146, 0.7233, 0.9054], ["O", "2i", 0.2701, 0.4251, 0.6135], ["O", "2i", 0.3671, 0.2553, 0.0753], ["O", "2i", 0.397, 0.8765, 0.6644]], "relaxed_in": "r²SCAN+U (U = 2.5 eV on Fe)", "starting_structure": "a calculated one from the Open Quantum Materials Database"}, "ground_state": {"method": "r²SCAN+U", "program": "dft", "energy_above_hull_meV_per_atom": 20, "magnetic_order": "antiferromagnetic"}, "notes_on_the_results": {"notes": ["Where the asymmetry is near 1, Vzz's sign and axis say little.", "The remaining notes are on the crystal's structure and ground state.", "The electrons with a U may settle in several states, and this is the lowest that a search found in this cell."]}, "run_times": {"this_property": ["r²SCAN+U single point with electric field gradients (38 atoms, 100 k-points, spin-polarised): 1.8 min on 16 vCPUs (Intel Xeon)."]}}